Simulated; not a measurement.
{"formula": "CeNi2F8", "space_group": "C2/m", "property": "effective masses", "method": {"name": "r²SCAN+U without spin–orbit coupling or phonons, as the bare bands' conductivity masses, averaged over each edge's carriers at 300 K", "program": "The DFT code and BoltzTraP2 26.3.1"}, "notes": ["A carrier's mass is the harmonic mean over directions.", "The distance to the next band is the least at one k-point, among the states within 0.1 eV of the edge.", "The moments are held in their order, which a real crystal may have lost at 300 K. Another order, even of nearly the same energy, can halve or double a heavy mass.", "Values are capped at 50 mₑ. A heavier mass is only rough, and the interpolation's noise can make it far too light.", "These masses can depend strongly on the U, and with the same U two codes differed by a quarter in one of our tests. Real carriers in such a crystal may hop as small polarons, which are left out.", "The remaining notes are on the crystal's structure and ground state.", "In our tests on five chlorides and bromides, the gap in r²SCAN with a U was up to 1.5 eV too narrow. We have tested no fluoride, whose gap may be several eV too narrow.", "r²SCAN+U can choose the wrong magnetic order, or give one to a crystal that really has none."], "caution": "Some of these results are doubtful; see the notes after them.", "structure": {"cell": {"a": 6.299, "b": 9.621, "c": 3.897, "beta": 101.91}, "sites": [["Ce", "2a", 0, 0, 0], ["Ni", "4h", 0, 0.3402, 0.5], ["F", "4g", 0, 0.2334, 0], ["F", "4i", 0.3737, 0, 0.1794], ["F", "8j", 0.1937, 0.1262, 0.5775]], "relaxed_in": "r²SCAN+U (U = 1 eV on Ce and 2.4 eV on Ni)", "starting_structure": "a calculated one from the Alexandria database"}, "values": {"electron_mass_mₑ": 47, "electron_masses_by_direction_mₑ": {"along c": 18, "along b": "over 50", "normal to the bc plane": "over 50"}, "electron_density_of_states_mass_mₑ": 41, "effective_density_of_conduction_states_at_300_K_per_cm3": 6.7e+21, "distance_to_the_next_conduction_band_of_its_spin_eV": 0.0, "hole_mass_mₑ": 3.8, "hole_masses_by_direction_mₑ": {"along a": 1.9, "along b": 3.8, "normal to the ab plane": "over 50"}, "hole_density_of_states_mass_mₑ": 5.3, "effective_density_of_valence_states_at_300_K_per_cm3": 3.1e+20, "distance_to_the_next_valence_band_of_its_spin_eV": 0.28}, "ground_state": {"method": "r²SCAN+U", "program": "dft", "energy_above_hull_meV_per_atom": 221, "magnetic_order": "antiferromagnetic"}, "notes_on_the_results": {"notes": ["Electrons: 18.0 mₑ along c, 220 along b and 250 normal to the bc plane, with a harmonic mean of 46.8. Their density-of-states mass, with all bands and valleys, is 41.4 mₑ. At the edge's own wavevector, the next band of its spin lies 0.02 eV higher. Among the states within 0.1 eV of the edge, that vertical distance falls to zero.", "Holes: 1.95 mₑ along a, 3.79 along b and 330 normal to the ab plane, with a harmonic mean of 3.84. Their density-of-states mass, with all bands and valleys, is 5.35 mₑ. At the edge's own wavevector, the next band of its spin lies 0.41 eV lower. Among the states within 0.1 eV of the edge, that vertical distance falls to about 0.28 eV.", "The gap of these bands, 0.97 eV, is well under HSE06's, 2.02, but HSE06 can overstate the gaps of such compounds, so either may be the nearer.", "The conduction band may be cerium's 4f, which r²SCAN misplaces.", "The magnetic cell is twice as large as the crystal's primitive cell. That folds the bands, so the next band can be the same one, brought from another wavevector.", "A check of the slopes at some points suggests that the interpolation makes the electrons about 13% too heavy."], "on_the_method": {"known_error": "We have no test on magnets or on bands as narrow as its electrons' and holes', whose masses depend strongly on the functional and the U, and whose real carriers often hop as small polarons."}}, "run_times": {"this_property": ["r²SCAN+U single point with band energies, 6 runs (22 atoms, 160 k-points, spin-polarised): from 59 s (bands at 72 k-points) to 2.0 min (bands at 160 k-points) on 16 vCPUs (Intel Xeon), summing to 9.2 min.", "BoltzTraP2, band interpolation and Boltzmann transport (22 atoms, 34 bands, 295 irreducible k-points): 10 s on 4 vCPUs (AMD EPYC).", "Together these used 2.5 vCPU-hours."]}}